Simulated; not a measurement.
{"formula": "BaWO4", "space_group": "I4_1/a", "property": "vacancy", "of": {"defect": "W vacancy", "charge": 0}, "method": {"name": "r²SCAN supercell, relaxed in a fixed cell", "program": "dft", "known_error": "In 25 pure metals the vacancy's energy was 0.3 eV from the measured one on average and up to 1.1 eV off, and five vacancies other than O's in compounds with a gap were 0.2 to 1.1 eV too low; no alloy or metallic compound was checked, and of magnetic compounds only two oxides, whose O vacancies were 0.3 and 0.9 eV too high."}, "notes": ["Those differ slightly, which adds to the error of any difference between the runs, and can by itself fail a check.", "It is in a supercell of 60 atoms that repeats every 10.9 Å.", "In the compound the chemical potential of W is at most its element's, and wherever it is lower, the vacancy costs less by as much.", "Only the neutral defect was calculated, though in a crystal with a gap a charged one may cost less.", "The values leave out spin–orbit coupling.", "The remaining notes are on the crystal's structure and ground state.", "In a wide-gap oxide of Ti, V, Nb, Ta, Mo or W, the gap in r²SCAN is typically 0 to 15% below the measured edge of absorption, by our tests."], "values": {"formation_energy_with_its_atom_put_in_its_element_eV": 12.83, "the_same_with_no_atom_moved_eV": 19.01, "element_as": "bcc W (space group Im-3m)", "change_of_net_moment_muB": null}, "structure": {"origin_choice": 2, "cell": {"a": 5.644, "c": 12.683}, "sites": [["Ba", "4a", 0, 0.25, 0.125], ["W", "4b", 0, 0.25, 0.625], ["O", "16f", 0.125, 0.0197, 0.7036]], "relaxed_in": "r²SCAN", "starting_structure": "a calculated one from the Materials Project"}, "ground_state": {"method": "r²SCAN", "program": "dft", "energy_above_hull_meV_per_atom": 0, "magnetic_order": "none"}, "notes_on_the_results": {"notes": ["Relaxing moves the nearest atoms: 4 O by 0.06 to 0.32 Å outwards. That counts only the distance from the site, and the whole move is up to 2.46 Å. The distances that shorten by 0.4 Å or more, to under 3.6 Å, are 2 Ba–O from 4.85 to 2.77 Å, 2 Ba–O from 4.74 to 2.83 Å, 2 O–O from 2.89 to 1.33 Å, 2 O–O from 4.19 to 2.71 Å, 2 O–O from 4.97 to 3.43 Å and 2 O–O from 5.91 to 3.48 Å.", "It has a moment of 2.00 μB. A state with another net moment lies within 0.01 eV of this one, so its moment is unsure. The crystal's gap in r²SCAN is 5.25 eV, and the vacancy leaves 2.0 electrons in it, about 0.9 eV above the valence band, and 2.0 electrons in it, about 1.8 eV above the valence band, and 2.0 electrons in it, about 2.3 eV above the valence band, and 2.0 empty states in it, about 3.4 eV above the valence band.", "One Ba lies 7.1 Å away, about as far as the supercell reaches, yet its bond to one O, which is 4.3 Å from the defect, goes from 2.79 to 2.94 Å. So the distortion may be that of the defect and its copies together, and a lone one's may differ. A learned potential (PET-OMat) gave DFT its first guess. It also pushed the atoms around this vacancy to look for other minima, and the lowest that it reached in that way led DFT to a higher form. Four further starting structures for DFT had a new bond or two between the vacancy's anions. Those gave no clearly lower form. The lowest form with a new pair of O that had no moment was also relaxed with spin started on those atoms. That gave the lowest form. Such a search can miss a still lower form. Also relaxed: the same site from a starting structure with bonded anions, 0.44 eV higher (its largest move is O's 1.60 Å, its shortest new contact is O–O at 1.39 Å and its highest filled level lies about 2.4 eV above the valence band); the same site from a pushed guess, 0.47 eV higher (its largest move is O's 1.93 Å, its shortest new contact is O–O at 1.34 Å and its highest filled level lies about 1.3 eV above the valence band); the same site from the undistorted crystal, 0.50 eV higher (its largest move is O's 2.03 Å, its shortest new contact is O–O at 1.32 Å and its highest filled level lies about 2.8 eV above the valence band); the same site from a starting structure with bonded anions, 1.08 eV higher. Part of that comparison is only on the relaxation's coarser k-points.", "The remaining notes are on the crystal's structure and ground state.", "The crystal's relaxation began in space group C2/c with 12 atoms in the primitive cell, and ended within 0.03 Å of the higher symmetry of space group I4_1/a."]}, "run_times": {"this_property": ["The learned potential PET-OMat, relaxations of a supercell with a vacancy (59 atoms, 1 defect position): 2.2 min on 16 vCPUs (AMD EPYC).", "r²SCAN relaxation in a fixed cell, 7 runs (59 atoms, 2×2×2 k-mesh): from 43 s (12 steps) to 1.7 min (20 steps) on 16 vCPUs (AMD EPYC), summing to 8.1 min.", "r²SCAN relaxation in a fixed cell, 3 runs (2×2×2 k-mesh): from 65 s (60 atoms, 5 steps) to 14 min (59 atoms, spin-polarised, 15 steps) on 4 vCPUs (Intel Xeon), summing to 26 min.", "r²SCAN single point, 15 runs (59 atoms): from 17 s to 86 s (both of those: 2×2×2 k-mesh, spin-polarised) on 16 vCPUs (AMD EPYC), summing to 8.3 min.", "r²SCAN single point, 7 runs: from 5 s (12 atoms, 40 k-points) to 6.1 min (59 atoms, 24 k-points, spin-polarised) on 4 vCPUs, summing to 21 min.", "r²SCAN single point, 2 runs (59 atoms, 2×2×2 k-mesh, spin-polarised): 6.8 to 12 min each on 4 vCPUs (Intel Xeon).", "Together these used 9.3 vCPU-hours.", "Its runs, timed or not, include those on the perfect crystal, but not any shared ones behind its element's energy."]}}